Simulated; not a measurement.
{"formula": "Ba2Cu3O4F2", "space_group": "I4/mmm", "property": "phonon spectrum", "method": {"name": "harmonic phonons by finite displacements in r²SCAN", "program": "The DFT code for the forces and phonopy 4.13 for the dynamical matrices, with our own scripts for the force constants, their interpolation and the sums", "known_error": "In our tests of r²SCAN on magnetic insulators, mostly with a U, the highest optical frequency at Γ, without any longitudinal shift, was typically 1% from the measured one and at worst 35% (17 crystals), and the entropy, which lacks the spins' part, up to 22% too low (4). Those tests had phonopy's usual interpolation, and not this one, which hasn't been tested against measurement. It's least sure for the softest sound waves, which it can make too stiff or too soft, and so for the displacements, above all in layers, chains or molecules."}, "notes": ["The force constants are from frozen waves at 5 distinct wavevectors, on a superlattice that is at least 10 Å across.", "Its magnetic state has less symmetry than its space group, as has any distortion that comes with it, which can split modes, and where it makes two kinds of one named point, the softer is listed.", "The sums over the modes are given whether or not the crystal survives to each temperature, and leave out anharmonicity, thermal expansion and the spins' part.", "The forces are those of its calculated ferrimagnetic order at 0 K.", "An instability between the calculated wavevectors could be missed, as could a weak one to a uniform strain.", "The Debye temperature is that of a Debye spectrum with the same mean frequency, and can lie far from the usual one, which rests on the sound waves.", "Wavevectors q are in the reciprocal axes of the conventional cell.", "The remaining notes are on the crystal's structure and ground state.", "r²SCAN can choose the wrong magnetic order, or give one to a crystal that really has none."], "caution": "Some of these results are doubtful; see the notes after them.", "values": {"has_imaginary_modes": false, "highest_frequency_cm-1": 616, "optical_frequencies_at_gamma_cm-1": [98, 98, 98, 98, 102, 102, 113, 123, 125, 143, 143, 150, 159, 162, 178, 180, 180, 220, 238, 295, 304, 317, 320, 433, 508, 511, 560, 586, 595, 596], "frequencies_at_zone_boundary_cm-1": {"q = (1/2, 1/2, 0)": [42, 65, 78, 79, 80, 108, 117, 126, 131, 133, 134, 146, 153, 164, 175, 187, 192, 204, 209, 216, 217, 223, 272, 284, 306, 464, 508, 511, 530, 539, 546, 566, 586], "q = (1/2, 0, 1/2)": [43, 59, 76, 88, 92, 102, 102, 116, 117, 120, 141, 142, 144, 155, 175, 177, 178, 184, 206, 213, 237, 247, 266, 273, 293, 383, 477, 494, 518, 542, 569, 605, 616], "q = (0, 0, 1)": [45, 48, 49, 59, 59, 115, 115, 115, 119, 131, 131, 138, 138, 151, 151, 153, 154, 176, 183, 218, 220, 238, 305, 317, 322, 338, 433, 508, 511, 558, 588, 595, 596]}, "dispersion_cm-1": {"(ζ, 0, 0)": {"ζ = 0": [0, 0, 0, 98, 98, 98, 99, 102, 102, 113, 123, 125, 143, 143, 150, 159, 162, 178, 180, 180, 220, 238, 295, 304, 317, 320, 433, 508, 511, 560, 586, 595, 596], "ζ = 1/2*": [34, 63, 82, 82, 96, 101, 103, 115, 117, 120, 135, 148, 149, 163, 167, 173, 182, 183, 207, 213, 237, 249, 253, 281, 293, 383, 477, 495, 518, 542, 568, 605, 616], "ζ = 1": [45, 48, 49, 59, 59, 115, 115, 115, 119, 131, 131, 138, 138, 151, 151, 153, 154, 176, 183, 218, 220, 238, 305, 317, 322, 338, 433, 508, 511, 558, 588, 595, 596]}, "(ζ, ζ, 0)": {"ζ = 0": [0, 0, 0, 98, 98, 98, 99, 102, 102, 113, 123, 125, 143, 143, 150, 159, 162, 178, 180, 180, 220, 238, 295, 304, 317, 320, 433, 508, 511, 560, 586, 595, 596], "ζ = 1/4*": [31, 61, 74, 85, 91, 100, 111, 116, 122, 127, 127, 150, 150, 151, 159, 164, 178, 179, 205, 207, 234, 243, 261, 276, 309, 379, 467, 512, 516, 559, 570, 583, 604], "ζ = 1/2": [42, 65, 78, 79, 80, 108, 117, 126, 131, 133, 134, 146, 153, 164, 175, 187, 192, 204, 209, 216, 217, 223, 272, 284, 306, 464, 508, 511, 530, 539, 546, 566, 586]}, "(0, 0, ζ)": {"ζ = 0": [0, 0, 0, 98, 98, 98, 99, 102, 102, 113, 123, 125, 143, 143, 150, 159, 162, 178, 180, 180, 220, 238, 295, 304, 317, 320, 433, 508, 511, 560, 586, 595, 596], "ζ = 1/2*": [24, 24, 36, 80, 80, 111, 111, 113, 117, 117, 119, 134, 141, 144, 144, 172, 174, 174, 180, 184, 220, 238, 305, 317, 317, 321, 433, 509, 511, 559, 588, 595, 596], "ζ = 1": [45, 48, 49, 59, 59, 115, 115, 115, 119, 131, 131, 138, 138, 151, 151, 153, 154, 176, 183, 218, 220, 238, 305, 317, 322, 338, 433, 508, 511, 558, 588, 595, 596]}}, "density_of_states": {"bin_width_cm-1": 40, "percent_of_modes": [2, 7, 15, 19, 13, 8, 6, 5, 1, 1, 1, 2, 5, 5, 6, 3]}, "mean_frequency_cm-1": 246, "mean_frequency_by_element_cm-1": {"Ba": 95, "Cu": 221, "O": 383, "F": 161}, "debye_temperature_of_the_mean_frequency_K": 472, "widest_gap_cm-1": 0, "zero_point_energy_meV_per_atom": 45.8, "vibrational_free_energy_meV_per_atom": {"50 K": 45, "100 K": 42, "200 K": 26, "298 K": 1, "600 K": -117, "1000 K": -330}, "vibrational_entropy_J_per_K_mol_atoms": {"50 K": 3.1, "100 K": 9.6, "200 K": 20.6, "298 K": 28.7, "600 K": 44.7, "1000 K": 57.2}, "isochoric_heat_capacity_J_per_K_mol_atoms": {"50 K": 6.0, "100 K": 12.7, "200 K": 18.9, "298 K": 21.5, "600 K": 23.9, "1000 K": 24.6}, "isochoric_specific_heat_at_298_K_J_per_g_K": 0.417, "mean_on_site_force_constant_N_per_m": {"Ba": 86, "Cu": 245, "O": 169, "F": 31}, "rms_displacement_along_one_axis_at_298_K_Å": {"Ba": 0.107, "Cu": 0.096, "O": 0.124, "F": 0.146}, "rms_displacement_along_one_axis_at_0_K_Å": {"Ba": 0.04, "Cu": 0.042, "O": 0.065, "F": 0.077}, "rms_displacement_by_axis_at_298_K_Å": {"Ba": {"c": 0.123, "perpendicular to c": 0.098}, "Cu": {"c": 0.137, "perpendicular to c": 0.066}, "O": {"c": 0.186, "perpendicular to c": 0.076}, "F": {"c": 0.147, "perpendicular to c": 0.145}}}, "structure": {"cell": {"a": 5.458, "c": 10.837}, "sites": [["Ba", "4e", 0, 0, 0.3186], ["Cu", "2a", 0, 0, 0], ["Cu", "4c", 0, 0.5, 0], ["O", "8h", 0.2477, 0.2477, 0], ["F", "4d", 0, 0.5, 0.25]], "relaxed_in": "r²SCAN", "starting_structure": "a calculated one from the Open Quantum Materials Database"}, "ground_state": {"method": "r²SCAN", "program": "dft", "energy_above_hull_meV_per_atom": 39, "magnetic_order": "ferrimagnetic", "kind_of_order_is_decided_in_this_method": false}, "notes_on_the_results": {"notes": ["For the interpolation, each force constant is shared among its pair's periodic images, with weights that fall as the seventh power of their distance, and the shares are then adjusted to meet Born and Huang's conditions of rotational invariance and zero stress. That leaves the modes at the superlattice's own wavevectors as they were calculated.", "With so small a gap the electrons are smeared by 0.15 eV, as a metal's are, which can put some of them across it.", "The band gap in r²SCAN is too small for Born charges, so the LO–TO splitting is left out near Γ, and the top of each band of modes may be too low. So may the highest frequency, and any gap between the bands may be too wide or not be real.", "The zone's boundary is listed only where a wave doubles the cell. The softest mode there has 72% of its kinetic energy on Ba and 21% on Cu.", "The spectrum has no gap wider than 6 cm⁻¹.", "The dispersion's lines are in the reciprocal axes of the conventional cell, and run from Γ up to the wave that doubles the primitive cell. A point with * is interpolated, which is least sure for the lowest branches, and can make a real mode imaginary, or an imaginary one real. The moments make some equivalent directions unlike. Each line is only one of those, and its indices don't say which. Without the LO–TO splitting, its longitudinal modes may be too low at ζ = 0, and any interpolated point is less sure.", "The remaining notes are on the crystal's structure and ground state.", "The magnetic order is undecided, since the lowest states are too close to rank with confidence.", "Without a U, the gap in r²SCAN of a compound with moments on an open d shell can be several times too narrow."]}, "run_times": {"this_property": ["r²SCAN single point, 55 runs (spin-polarised): from 15 s (11 atoms, 384 k-points) to 2.1 min (22 atoms, 192 k-points) on 16 vCPUs, summing to 59 min.", "phonopy, phonon spectrum and thermal properties from given force constants (11 atoms): 2 s on 4 vCPUs (AMD EPYC).", "phonopy, phonon spectrum and thermal properties from given force constants (11 atoms): 5 s on 1 vCPU (Intel Xeon).", "phonopy, phonon density of states from given force constants (11 atoms): 2 s on 1 vCPU (Intel Xeon).", "phonopy, phonon dispersion from given force constants (11 atoms): 1 s on 1 vCPU (Intel Xeon).", "Together these used 16 vCPU-hours."]}}